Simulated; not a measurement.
{"material": "amorphous Al₇₆Ta₂₄ oxide", "nominal_atomic_percent": {"Al": 27.74, "O": 63.5, "Ta": 8.76}, "how_its_cells_were_made": "The learned potential PET-MAD-S 1.6 cooled 6 melts of about 99 atoms (starting temperature 3700 to 4200 K) at 82 to 93 K/ps, with its pressure corrected to DFT's, to 45% of their starting temperature, and then to 300 K in a few ps. VASP, in r²SCAN+rVV10 without spin, then relaxed each glass's atoms and volume at 0 K. Springs kept the hot anions from pairing. So fast a quench leaves more disorder than a real glass has, and the composition may really crystallise or unmix.", "cell": "Number 1 of 6. One cell's values scatter about the glass's.", "atoms_in_the_cell": {"Al": 27, "O": 63, "Ta": 9}, "structure": {"method": "A learned potential's quench, last relaxed in r²SCAN+rVV10 by our DFT code.", "cubic_cell_side_angstrom": 10.616, "positions_angstrom": {"Al": [[10.03, 7.62, 4.84], [5.38, 8.32, 5.98], [2.08, 2.1, 0.96], [7.46, 2.29, 4.24], [4.5, 8.88, 1.48], [3.67, 6.07, 2.02], [1.09, 4.61, 10.56], [6.38, 7.69, 3.02], [1.67, 3.81, 5.1], [8.17, 8.45, 6.96], [6.25, 2.97, 6.69], [6.28, 5.2, 5.17], [10.59, 2.72, 3.28], [0.13, 7.18, 10.5], [1.64, 8.55, 2.73], [8.35, 5.99, 2.71], [5.86, 6.27, 7.59], [10.53, 9.75, 8.66], [8.3, 5.79, 9.0], [0.74, 1.09, 6.08], [8.77, 10.21, 4.33], [7.9, 8.15, 0.36], [2.84, 0.25, 3.5], [7.78, 0.47, 9.97], [5.86, 10.31, 3.62], [8.75, 0.96, 6.99], [0.7, 5.8, 2.75]], "O": [[3.17, 3.74, 8.72], [7.29, 0.53, 4.13], [9.24, 10.18, 2.68], [8.11, 1.69, 0.62], [8.26, 1.6, 8.67], [0.39, 1.87, 1.7], [9.69, 0.46, 5.52], [9.83, 6.32, 3.6], [9.64, 5.01, 8.06], [2.42, 3.79, 0.67], [1.3, 10.38, 2.52], [5.44, 5.41, 9.05], [2.18, 6.75, 2.68], [0.27, 5.71, 1.06], [5.08, 2.2, 7.65], [0.48, 8.46, 1.19], [3.01, 1.85, 2.48], [6.56, 9.21, 6.97], [4.29, 4.53, 2.6], [0.15, 3.24, 9.96], [9.93, 7.21, 6.57], [0.84, 8.34, 4.28], [8.94, 6.87, 10.27], [4.94, 7.24, 2.13], [7.63, 2.07, 6.14], [0.19, 0.16, 10.06], [8.64, 9.72, 0.13], [2.13, 1.93, 7.04], [4.57, 0.83, 3.99], [0.99, 4.25, 3.43], [7.93, 4.12, 9.67], [10.19, 2.14, 7.28], [8.61, 8.62, 5.11], [1.27, 5.05, 6.3], [6.43, 8.07, 10.07], [2.05, 7.66, 7.04], [0.78, 2.32, 4.8], [3.32, 9.28, 2.71], [0.9, 10.27, 7.3], [2.08, 0.1, 5.15], [3.68, 10.32, 7.92], [6.16, 0.11, 9.5], [3.5, 6.04, 0.29], [5.44, 3.35, 0.24], [3.96, 9.08, 10.46], [8.1, 4.69, 1.63], [3.37, 3.44, 4.88], [5.99, 9.6, 2.02], [6.1, 8.72, 4.38], [2.83, 1.41, 10.13], [5.97, 3.41, 4.85], [6.32, 2.59, 2.62], [3.87, 8.95, 5.41], [7.83, 7.53, 2.01], [7.56, 6.91, 7.83], [8.94, 9.87, 7.82], [5.38, 6.52, 5.84], [8.9, 2.91, 3.54], [1.14, 5.88, 9.36], [0.23, 8.07, 8.96], [6.65, 4.67, 6.85], [6.98, 6.04, 3.82], [4.77, 7.74, 7.82]], "Ta": [[4.41, 2.87, 3.46], [4.18, 4.54, 10.05], [0.75, 6.39, 7.51], [9.47, 3.19, 8.69], [10.45, 10.45, 1.29], [3.37, 1.77, 8.34], [7.18, 3.23, 0.99], [5.23, 9.13, 9.1], [2.58, 9.45, 6.59]]}}, "density": {"method": "The volume that VASP's r²SCAN+rVV10 gave after the learned potential's quench.", "known_error": "It was 4% from the measured density (root mean square) in 45 oxide glasses and dense films.", "g_per_cm3": 4.67}, "thermal_conductivity": {"method": "Calculated by the harmonic theory of Allen and Feldman, in r²SCAN+rVV10 without spin, by our plane-wave PAW DFT code. That relaxed the cell's atoms again at its volume, to 0.003 eV/Å, and found its force constants by perturbation theory, at 500 eV and Γ. They were interpolated to 4×4×4 wavevectors, with the long-ranged forces of the Born charges. A mode's diffusivity sums its couplings to the others by the heat flux, and we gave that sum's delta function a Gaussian's standard deviation of 1.4 meV, which is four spacings of the lower half of the modes. The modes have Bose–Einstein statistics, and the structure is frozen at every temperature. Anharmonicity, the long free paths of sound waves, any electrons' heat and a film's interfaces are left out.", "known_error": "It usually reads low, and it failed its check on films. For about 55 bulk oxide glasses at room temperature, it gave a median 0.8 of the measured value, and 0.65 to 1.1 for eight in ten. About a quarter of those were measured as diffusivities, which we multiplied by our own heat capacities. For 19 oxide and nitride films the median was 0.8 too, but that range was 0.5 to 1.6, and it predicted the changes between one laboratory's films no better than assuming none. In–Zn and In–Ga–Zn oxides read 0.45 to 0.75, and no oxide of Hf or Zr could be checked. Other temperatures are nearly unchecked, and the cold values can be much lower still, as Si₃N₄'s was at 100 K.", "at_300_k_w_per_m_k": 0.962, "along_x_y_and_z_at_300_k_w_per_m_k": [0.916, 0.979, 0.99], "by_temperature_w_per_m_k": {"100 K": 0.41, "150 K": 0.612, "200 K": 0.764, "250 K": 0.877, "300 K": 0.962, "400 K": 1.07, "500 K": 1.14, "600 K": 1.18}}, "dielectric_response": {"method": "Perturbation theory in r²SCAN+rVV10 by our DFT code, on a shifted 2×2×2 mesh, with the ions' part from the harmonic modes at Γ. One soft mode can dominate that part in a cell.", "known_error": "These weren't themselves checked against measurements. In 356 oxide cells both constants were a median 2% above those of a method in VASP, whose static constant erred by about 25% against measured oxides. That one was 1.6 to 1.8 times too high for five of nine films with much La or Zr, and only 0.4 to 0.6 of the four highest measured constants, those of Nb₂O₅, SrTa₂O₆, LaLuO₃ and a bismuth borate.", "electronic_dielectric_constant": 3.17, "static_dielectric_constant": 10.3, "mean_born_charges_e": {"Al": 2.91, "O": -1.98, "Ta": 5.16}}, "run_times": ["r²SCAN+rVV10 relaxation, perturbation theory with a field and Allen–Feldman sums in our DFT code (99 atoms): 443 s on 16 vCPUs (AMD EPYC)."]}